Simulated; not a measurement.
{"material": "amorphous Sn₇₂Si₁₉In₉ oxide", "family": "amorphous oxide semiconductors", "design": {"base": "Sn", "second": "In", "second_percent": 9, "third": "Si", "third_percent": 19, "fourth": null, "fourth_percent": 0}, "nominal_atomic_percent": {"In": 3.05, "O": 66.16, "Si": 6.43, "Sn": 24.37}, "method": "One cell of this glass, which learned potentials quenched from the melt and DFT then relaxed. One cell's values scatter about the glass's. Springs kept the hot anions from pairing. So fast a quench leaves more disorder than a real glass has, and the composition may really crystallise or unmix. VASP then calculated the cells in r²SCAN+rVV10 at one k-point, without spin. A cell counts as relaxed if no force is over 0.15 eV/Å. A learned potential proposes how the ions follow a strain or a field, and directions in which it slides are pinned. That can leave one cell's modulus a fifth too high. The moduli are Voigt's averages, an upper bound. Neighbours are counted within 1.32 times the cation's usual distance to its three nearest anions, and their means are over the cations. The mean bond length averages each kind of bond's median. The formation energy is from the elements' crystals and molecules, whose runs had their own cutoff and k-meshes, with no correction. The electrons' responses are plain r²SCAN's. ε∞ is from our DFT code, by perturbation theory on a 3×3×3 mesh, with the cells as VASP had relaxed them. The ions' part of κ is VASP's, with Born charges from a finite field at one k-point. The spectrum is VASP's, of independent electrons on a 3×3×3 mesh, with the empty bands raised by HSE06's shift. Tauc's line is fitted where α is 30,000 to 200,000 per cm, and no gap is given where it ends well below the cells' lowest transitions. The index is at 633 nm, from our DFT code's ε∞, with that spectrum's dispersion.", "check_against_measurements": {"summary": "Against measurements on dense films and bulk glasses of oxides and oxynitrides, this method's mean error, and its root-mean-square error in a change, were: density 1% low and 5% (45 cases); Young's modulus 18% low and 21% (29 cases); index 1% high and 3% (34 cases); dielectric constant κ 3% low and 37% (76 cases); Tauc gap 13% low and 23% (31 cases, and 1 with no value). Over amorphous materials of all sorts, they were 1% high and 2% for 50 bond lengths, and 1% high and 13% for 53 coordination numbers. No formation energy or thermal conductivity was compared. Those cases had ε∞ from VASP's finite field at one k-point, so the index and κ with our DFT code's ε∞ haven't been compared with measurements.", "properties": {"density": {"bar": "met", "least_change_taken_as_resolved": "12%"}, "Young's modulus": {"bar": "missed, with an error in a change of 21% (23% among films), against a bar of 11% and 64% for predicting no change", "least_change_taken_as_resolved": "26%"}, "refractive index": {"bar": "missed, with an error in a change of 4.1% among films, against a bar of 3.5% and 19% for predicting no change", "least_change_taken_as_resolved": "7%"}, "dielectric constant κ": {"bar": "missed, with an error in a change of 37% (45% among films), against a bar of 15% and 90% for predicting no change", "least_change_taken_as_resolved": "57%"}, "mean bond length": {"bar": "missed, with an error in a change of 2.7% among films, against a bar of 2% and 22% for predicting no change", "least_change_taken_as_resolved": "4%"}, "mean coordination number": {"bar": "missed, with an error in a change of 13% (15% among films), against a bar of 10% and 69% for predicting no change", "least_change_taken_as_resolved": "17%"}}}, "atoms_in_the_cell": {"In": 4, "O": 66, "Si": 6, "Sn": 24}, "density_g_per_cm3": 5.856, "youngs_modulus_gpa": 108.511, "mean_coordination": 5.441, "mean_bond_length_angstrom": 2.019, "formation_energy_ev_per_atom": -1.931, "static_dielectric_constant": 11.92, "refractive_index": 2.014, "tauc_gap_ev": 2.595, "bulk_modulus_gpa": 84.663, "shear_modulus_gpa": 42.177, "electronic_dielectric_constant": 3.884, "hse06_gap_between_levels_at_gamma_ev": 2.435, "failures": [], "structure_from_the_learned_potential": {"cubic_cell_side_angstrom": 10.891, "positions_angstrom": {"In": [[1.007, 10.093, 1.405], [7.314, 5.307, 8.499], [6.824, 7.998, 3.308], [10.696, 6.654, 8.387]], "O": [[4.868, 7.526, 10.612], [2.984, 0.606, 5.007], [7.78, 7.463, 1.287], [8.291, 9.179, 4.416], [0.256, 4.818, 9.303], [0.72, 2.382, 8.598], [5.12, 1.885, 6.017], [1.602, 0.175, 7.7], [3.381, 3.533, 3.86], [7.383, 1.0, 4.29], [5.91, 9.705, 9.293], [7.044, 1.322, 1.533], [4.257, 2.781, 1.49], [8.347, 3.996, 9.724], [0.559, 3.456, 2.277], [9.868, 9.63, 1.91], [0.551, 8.445, 8.167], [6.003, 9.21, 1.679], [10.582, 7.509, 5.422], [3.117, 3.324, 10.033], [8.297, 6.541, 3.703], [0.872, 5.647, 0.799], [1.527, 0.684, 10.478], [2.367, 8.037, 5.928], [4.794, 8.976, 4.1], [2.887, 8.6, 1.629], [10.622, 7.332, 2.593], [4.595, 7.3, 7.85], [4.387, 0.091, 0.152], [7.093, 7.361, 8.98], [5.774, 2.717, 9.971], [6.762, 4.157, 1.054], [10.306, 0.092, 9.221], [9.513, 6.602, 10.179], [1.097, 2.364, 5.327], [3.37, 3.379, 7.32], [5.831, 5.963, 3.179], [3.706, 5.568, 1.3], [6.498, 10.345, 6.295], [1.178, 9.711, 3.594], [10.808, 5.051, 4.694], [7.812, 4.529, 5.039], [2.627, 0.428, 2.045], [10.736, 1.071, 2.689], [6.426, 3.768, 7.294], [10.336, 10.523, 5.299], [8.864, 3.018, 3.126], [4.277, 0.802, 8.528], [2.028, 6.13, 3.415], [5.22, 5.246, 9.406], [1.352, 5.462, 7.172], [4.156, 9.551, 6.735], [0.743, 8.385, 0.153], [9.631, 2.612, 0.63], [3.237, 9.358, 9.329], [7.838, 0.904, 9.582], [8.525, 9.332, 10.359], [2.81, 6.334, 9.603], [8.97, 5.973, 7.34], [8.382, 1.692, 6.62], [8.424, 9.805, 7.77], [5.144, 0.58, 3.268], [6.237, 3.063, 3.604], [6.413, 7.573, 5.948], [9.284, 5.185, 1.736], [3.732, 5.894, 5.276]], "Si": [[4.388, 6.69, 9.312], [0.818, 0.835, 8.948], [8.772, 10.533, 9.25], [4.432, 10.416, 9.498], [10.125, 2.519, 2.256], [6.5, 1.531, 3.007]], "Sn": [[9.707, 7.945, 0.789], [3.06, 2.578, 5.479], [9.142, 6.004, 5.391], [1.487, 6.313, 5.39], [6.687, 8.385, 10.8], [3.035, 1.674, 0.473], [9.923, 4.675, 10.813], [5.075, 2.544, 8.114], [3.94, 5.3, 3.316], [4.857, 4.201, 0.254], [1.844, 3.991, 8.542], [6.623, 8.737, 7.582], [10.232, 8.879, 3.87], [4.397, 7.677, 5.805], [0.245, 5.37, 2.695], [2.226, 9.214, 7.613], [7.123, 2.768, 5.57], [4.847, 10.777, 5.252], [0.937, 0.659, 4.37], [7.557, 4.689, 2.894], [8.417, 10.796, 5.763], [4.232, 9.981, 2.091], [7.619, 2.417, 10.852], [2.286, 7.04, 0.548]]}}, "structure_relaxed_by_dft": {"cubic_cell_side_angstrom": 10.873, "positions_angstrom": {"In": [[0.987, 10.074, 1.38], [7.302, 5.308, 8.471], [6.813, 7.983, 3.295], [10.665, 6.681, 8.371]], "O": [[4.828, 7.492, 10.582], [2.957, 0.587, 5.048], [7.743, 7.42, 1.285], [8.274, 9.145, 4.419], [0.218, 4.829, 9.25], [0.767, 2.418, 8.627], [5.116, 1.877, 6.006], [1.602, 0.201, 7.704], [3.385, 3.486, 3.888], [7.399, 1.007, 4.269], [5.87, 9.699, 9.307], [7.025, 1.329, 1.514], [4.279, 2.79, 1.54], [8.325, 3.982, 9.683], [0.607, 3.414, 2.237], [9.822, 9.595, 1.906], [0.548, 8.465, 8.118], [5.976, 9.196, 1.662], [10.573, 7.491, 5.405], [3.083, 3.353, 10.102], [8.301, 6.533, 3.682], [0.895, 5.607, 0.777], [1.503, 0.699, 10.514], [2.372, 8.039, 5.898], [4.77, 8.955, 4.087], [2.869, 8.605, 1.608], [10.628, 7.3, 2.574], [4.532, 7.265, 7.818], [4.328, 0.136, 0.185], [7.044, 7.355, 8.955], [5.756, 2.704, 9.956], [6.769, 4.166, 1.036], [10.288, 0.12, 9.238], [9.46, 6.587, 10.153], [1.057, 2.364, 5.276], [3.371, 3.376, 7.355], [5.828, 5.944, 3.171], [3.712, 5.561, 1.307], [6.497, 10.344, 6.276], [1.18, 9.665, 3.569], [10.815, 5.034, 4.677], [7.831, 4.508, 5.021], [2.6, 0.448, 2.121], [10.737, 1.045, 2.64], [6.422, 3.771, 7.264], [10.325, 10.522, 5.266], [8.881, 3.016, 3.098], [4.268, 0.804, 8.506], [2.053, 6.104, 3.4], [5.215, 5.218, 9.377], [1.38, 5.458, 7.151], [4.185, 9.531, 6.741], [0.732, 8.347, 0.131], [9.625, 2.6, 0.6], [3.204, 9.352, 9.337], [7.808, 0.906, 9.54], [8.496, 9.316, 10.346], [2.787, 6.256, 9.577], [8.945, 6.0, 7.32], [8.376, 1.693, 6.609], [8.418, 9.786, 7.758], [5.144, 0.577, 3.276], [6.239, 3.072, 3.594], [6.41, 7.558, 5.962], [9.292, 5.17, 1.722], [3.746, 5.86, 5.271]], "Si": [[4.365, 6.646, 9.276], [0.822, 0.863, 8.964], [8.759, 10.516, 9.237], [4.394, 10.425, 9.514], [10.13, 2.497, 2.218], [6.493, 1.534, 2.995]], "Sn": [[9.675, 7.91, 0.789], [3.012, 2.569, 5.522], [9.142, 5.983, 5.374], [1.5, 6.308, 5.373], [6.655, 8.358, 10.78], [2.972, 1.728, 0.571], [9.895, 4.664, 10.77], [5.091, 2.528, 8.088], [3.952, 5.245, 3.318], [4.857, 4.191, 0.261], [1.872, 4.053, 8.59], [6.59, 8.758, 7.58], [10.214, 8.847, 3.855], [4.398, 7.654, 5.785], [0.277, 5.332, 2.677], [2.237, 9.22, 7.591], [7.117, 2.765, 5.555], [4.834, 10.765, 5.25], [0.957, 0.641, 4.326], [7.564, 4.683, 2.874], [8.415, 10.778, 5.746], [4.214, 9.975, 2.1], [7.609, 2.408, 10.813], [2.29, 7.027, 0.54]]}}, "run_times": ["r²SCAN response to a field in our DFT code, 4 runs (100 to 101 atoms): 27 to 34 s each on one H100."]}